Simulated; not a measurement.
{"formula": "TlNpO3", "space_group": "P4/mbm", "property": "magnetic ground state among collinear orders", "method": {"name": "r²SCAN+U (U = 1 eV on Np)", "program": "dft", "known_error": "Our tests don't give its error for the magnetic order of a compound of Np or Pu, and it can choose the wrong order, or give one to a crystal that really has none."}, "notes": ["The moments are spins alone, and a site's is that within a sphere whose radius is about 0.4 of its atom's shortest bond.", "A label such as O2 counts that element's sites, in the structure's order.", "The values with spin–orbit coupling rest on a further run, with no atom moved and the spins started along c. All the others leave it out. A small change in an actinide's spin doesn't show that the coupling matters little.", "The moments on neptunium are the spins alone, without the orbital moment, which opposes the spin and is usually as large or larger. The real moments on neptunium, and their order, may be quite different, or they may vanish.", "With spin–orbit coupling a gap in r²SCAN+U is usually too narrow, so it needn't be nearer the real one than the gap without."], "caution": "Some of these results are doubtful; see the notes after them.", "values": {"magnetic_order": "antiferromagnetic", "kind_of_order_is_decided_in_this_method": true, "net_moment_μB_per_formula_unit": 0.0, "site_moments_μB": {"Np": [1.76, -1.76], "O2": [0.08, -0.08]}, "with_spin_orbit": {"sizes_of_spin_moments_μB": {"Np": 1.63}}, "without_it_on_the_same_k_points": {"sizes_of_spin_moments_μB": {"Np": 1.76}}, "list_of_orders": [{"order": "the ground state's order (spins opposed in 1/3 of the Np–Np pairs at 4.34 Å, half at 6.13 Å, all at 6.16 Å and all at 7.49 Å)", "energy_meV_per_magnetic_atom": -3.9}, {"order": "parallel spins", "energy_meV_per_magnetic_atom": 0}, {"order": "spins opposed in 2/3 of the Np–Np pairs at 4.34 Å, half at 6.13 Å, half at 6.16 Å and none at 7.49 Å", "energy_meV_per_magnetic_atom": 0.2}, {"order": "spins opposed in 2/3 of the Np–Np pairs at 4.34 Å, half at 6.13 Å, half at 6.16 Å and all at 7.49 Å", "energy_meV_per_magnetic_atom": 0.4}, {"order": "spins opposed in all of the Np–Np pairs at 4.34 Å, none at 6.13 Å, none at 6.16 Å and all at 7.49 Å", "energy_meV_per_magnetic_atom": 5.3}]}, "structure": {"cell": {"a": 6.139, "c": 4.341}, "sites": [["Tl", "2a", 0, 0, 0], ["Np", "2c", 0, 0.5, 0.5], ["O", "2d", 0, 0.5, 0], ["O", "4h", 0.2313, 0.7313, 0.5]], "relaxed_in": "r²SCAN+U (U = 1 eV on Np)", "starting_structure": "a calculated one, made by putting other elements into a structure from the Materials Project or the Crystallography Open Database and relaxing it with the learned potential PET-OMat"}, "ground_state": {"method": "r²SCAN+U", "program": "dft", "energy_above_hull_meV_per_atom": 42}, "notes_on_the_results": {"notes": ["By their coarse meshes of k-points, the list's energies can be several meV off.", "Learned potentials relaxed some other structures of this formula and put them higher, and DFT didn't calculate them, so one may still be lower.", "Spins are opposed in 1/3 of the Np–Np pairs at 4.34 Å and in 2/3 at 6.14 Å. The spins form alternating (001) layers, 4.3 Å apart. The pairs that O bridges at over 140° are Np–O–Np at 4.34 Å (180°), 1/3 opposed.", "This is the lowest state found from 11 collinear starts. The list's distances and energies, per Np, are from rougher runs with fewer k-points, on the structure relaxed from parallel spins. With the two compared states relaxed and with the full k-points, this state lies 3.9 meV per Np below parallel spins. The list leaves out further states, from +1.4 up.", "An order of the f orbitals strains the crystal by up to 0.4% and shifts atoms by up to 0.02 Å, which is averaged out in the structure that is given.", "The electrons with a U may settle in several states, and this is the lowest that a search found in this cell. The orbitals with a U have less symmetry than the starting structure, and the atoms were free to follow. A run that starts from free atoms' orbitals, with high parallel spins, ends instead in another insulating state. That lies 42 meV per atom above the lowest state that a search of the orbitals finds, with both on a starting guess that a learned potential had relaxed and DFT hadn't."]}}